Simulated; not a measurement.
{"reaction": "[NbF5]2 → 2 NbF5", "what": "Splitting the dimer of niobium pentafluoride, in the gas", "about": "Each species is calculated as one uncharged molecule in vacuum, in its lowest form found, whatever its form in a real solid, liquid or vapour. Molecules are chosen to fill series, and some have never been made.", "series": ["Splitting the dimer of MF5, in the gas", "Splitting the dimer of NbZ5, in the gas"], "method": {"program": "The DFT code, in Gaussian basis sets, with all electrons and scalar relativity (X2C).", "structures": "Shapes, conformers and spins were searched with the learned potential OrbMol-v2. The lowest few of each spin were then relaxed in PBE0-D3(BJ), which also gave the harmonic vibrations. That used x2c-TZVPPall on C and H, and the energies' basis on other atoms.", "energies": "Single points on those structures, each with a search for lower electronic states, in x2c-TZVPPall (quadruple zeta from K on) with added diffuse functions, and with no counterpoise correction. Open shells are unrestricted, and so is a singlet where that lowers it. Each species has the spin that is lowest in ωB97M-V, which is the main method. ωB97M(2) is a double hybrid.", "CCSD(T)": "On restricted Hartree–Fock orbitals, in x2c-TZVPPall, plus MP2's change on going to x2c-QZVPPall with added diffuse functions. Hf to Hg instead have cc-pwCVTZ-PP and cc-pwCVQZ-PP, with core potentials. The valence is correlated, with any shells just under it, and the rest is frozen. It isn't extrapolated to a complete basis.", "thermal_terms": "An ideal gas at 1 bar, of rigid rotors with PBE0-D3(BJ)'s unscaled harmonic vibrations. The entropy of modes under about 100 cm⁻¹ is damped by Grimme's formula. Only one conformer counts, so entropies and free energies of floppy molecules are rough. All the methods share these terms, and the spin–orbit shift.", "charges_and_bond_orders": "Intrinsic charges and spin populations come from the DFT code's own form of intrinsic atomic orbitals, and bond orders are Wiberg–Mayer indices in similar orbitals.", "spin_orbit_coupling": "Its shift is that of self-consistent two-component PBE0, in a triple-zeta basis with spin–orbit core potentials on heavy atoms. A light degenerate radical has its first-order lowering instead, and a free F, Cl or Br atom has its hydride's shift plus that lowering (an atom's from the DFT code's built-in PBE atom)."}, "check_against_measurements": "This reaction counts as unchecked, as the check had too few cases like it. On 20 measured enthalpies of splitting dimers (halides of Li, Na, K, Al, Ga, In, Sn and Fe, and Al2Me6), ωB97M-V is off by a mean of 5 kJ/mol (3.1%), and passes the marks that were set beforehand.", "check_of_the_search": "Of 139 random reactions that were searched again, with 2.5 times the effort and other random starts, 0 of 263 species and 2 of 32 saddles came out over 4 kJ/mol lower. The largest fall in a barrier was 41 kJ/mol (13%). The reaction enthalpies moved by a mean of 0.1 kJ/mol (0.04%). That leaves out 1 whose repeat hadn't ended.", "products_less_reactants": {"enthalpy_at_298_K_kJ_per_mol": {"ωB97M-V": 93.3, "PBE0-D3(BJ)": 72.0, "r²SCAN-D4": 86.5, "ωB97M(2)": 97.3, "CCSD(T)": 104.3}, "agreement": "The 5 values agree on its sign. They span 32 kJ/mol, or 35% of ωB97M-V's.", "its_parts_kJ_per_mol": {"ωB97M-V electronic energy": 97.9, "spin–orbit shift": -0.1, "PBE0-D3(BJ) zero-point energy": -3.6, "heating to 298 K": -0.9}, "PBE0-D3(BJ)_entropy_at_298_K_J_per_mol_K": 173, "ωB97M-V_Gibbs_energy_at_1_bar_kJ_per_mol": {"298 K": 42, "500 K": 5, "700 K": -30}, "D3(BJ)_dispersion's_part_of_PBE0's_value_kJ_per_mol": 13.5}, "ceilings_on_the_rate": {"method": "A rough ceiling, as no path was searched: the equilibrium constant, times the rate at which the two products would rejoin if every collision of hard spheres 5 Å across did so, and at most kT/h. A barrier to rejoining, a change of spin or the need to line up makes the real rate lower, perhaps by powers of ten. It's the forward rate alone, in the high-pressure limit, so a small molecule at a reactor's pressure can be far slower, and a surface far faster. The rates aren't checked against measurements, and an error of 10 kJ/mol changes one 8-fold at 300 °C. The methods share their entropies, whose error can be tenfold too, and isn't in the spread.", "200 °C": {"log10_of_the_rate_per_s": {"ωB97M-V": 8.2, "PBE0-D3(BJ)": 10.5, "r²SCAN-D4": 8.9, "ωB97M(2)": 7.7, "CCSD(T)": 7.0}, "spread_across_methods_in_powers_of_ten": 3.6, "in_ωB97M-V": {"set_by": "the products' parting", "ΔH_kJ_per_mol": 90, "log10_of_the_prefactor_of_exp(−ΔH/RT)_per_s": 18.1}}, "300 °C": {"log10_of_the_rate_per_s": {"ωB97M-V": 10.0, "PBE0-D3(BJ)": 11.9, "r²SCAN-D4": 10.6, "ωB97M(2)": 9.6, "CCSD(T)": 9.0}, "spread_across_methods_in_powers_of_ten": 2.9, "in_ωB97M-V": {"set_by": "the products' parting", "ΔH_kJ_per_mol": 89, "log10_of_the_prefactor_of_exp(−ΔH/RT)_per_s": 18.0}}, "400 °C": {"log10_of_the_rate_per_s": {"ωB97M-V": 11.2, "PBE0-D3(BJ)": 12.9, "r²SCAN-D4": 11.7, "ωB97M(2)": 10.9, "CCSD(T)": 10.3}, "spread_across_methods_in_powers_of_ten": 2.5, "in_ωB97M-V": {"set_by": "the products' parting", "ΔH_kJ_per_mol": 87, "log10_of_the_prefactor_of_exp(−ΔH/RT)_per_s": 17.9}}}, "species": [{"species": "[NbF5]2", "name": "niobium pentafluoride dimer", "formula": "F10Nb2", "spin": "singlet", "starts_relaxed": {"by the learned potential": 40, "by DFT, until clearly higher": 1}, "in_PBE0-D3(BJ)": {"bonds_to_the_centre": [{"ligand": "F", "count": 2, "binds": "bridging", "distances_Å": {"Nb–F": [2.09, 2.09]}, "sum_of_those_bonds'_orders": 0.71, "ligand's_intrinsic_charge_e": -0.53}, {"ligand": "F", "count": 4, "distances_Å": {"Nb–F": 1.848}, "bond_order": 0.85, "relaxed_force_constant_N_per_m": 448, "ligand's_intrinsic_charge_e": -0.44}, {"ligand": "F", "count": 4, "distances_Å": {"Nb–F": 1.821}, "bond_order": 0.92, "relaxed_force_constant_N_per_m": 491, "ligand's_intrinsic_charge_e": -0.4}], "angles_degrees": {"F–Nb–F": [71, 84, 93, 95, 104, 163, 164]}, "distance_between_the_centres_Å": 3.412, "bond_order_between_the_centres": 0.0, "centre's_charge_e": {"intrinsic": 2.19, "Bader": 3.16}, "dipole_moment_D": 0.0, "highest_filled_level_eV": -12.44, "orbital_gap_eV": 8.43, "zero_point_energy_kJ_per_mol": 63.4, "entropy_at_298_K_J_per_mol_K": 516, "strongest_harmonic_infrared_bands_[cm⁻¹,km/mol]": [[215, 78], [446, 381], [683, 199], [741, 782], [749, 419]], "atoms_Å": "Nb 0.000 0.000 0.000; F 0.819 1.874 0.429; F -0.839 0.222 1.631; F -1.103 -1.337 -0.559; F 1.435 -0.888 0.686; F 0.765 0.274 -1.659; Nb -0.502 3.369 -0.191; F -1.321 1.496 -0.620; F 0.337 3.148 -1.823; F 0.602 4.706 0.368; F -1.937 4.257 -0.877; F -1.267 3.096 1.468"}}, {"species": "NbF5", "name": "niobium pentafluoride", "formula": "F5Nb", "spin": "singlet", "starts_relaxed": {"by the learned potential": 16, "by DFT, until clearly higher": 3}, "in_PBE0-D3(BJ)": {"bonds_to_the_centre": [{"ligand": "F", "count": 2, "distances_Å": {"Nb–F": 1.863}, "bond_order": 0.81, "relaxed_force_constant_N_per_m": 434, "ligand's_intrinsic_charge_e": -0.47}, {"ligand": "F", "count": 3, "distances_Å": {"Nb–F": 1.83}, "bond_order": 0.88, "relaxed_force_constant_N_per_m": 471, "ligand's_intrinsic_charge_e": -0.42}], "angles_degrees": {"F–Nb–F": [90, 120, 180]}, "centre's_charge_e": {"intrinsic": 2.21, "Bader": 3.12}, "dipole_moment_D": 0.01, "highest_filled_level_eV": -12.27, "orbital_gap_eV": 8.92, "zero_point_energy_kJ_per_mol": 29.9, "entropy_at_298_K_J_per_mol_K": 344, "strongest_harmonic_infrared_bands_[cm⁻¹,km/mol]": [[220, 48], [253, 23], [704, 383], [741, 467]], "atoms_Å": "Nb 0.000 0.000 0.000; F -0.650 0.677 1.609; F 0.649 -0.676 -1.610; F -0.356 -1.701 0.572; F 1.631 0.759 0.338; F -1.276 0.943 -0.912"}}], "notes_on_the_results": {"remarks": ["The dimer is bridged by 2 F."]}, "run_times": ["search over shapes, conformers and spins, with the learned potential OrbMol-v2, 2 runs (6 to 12 atoms): 14 to 104 s each on 4 vCPUs (AMD EPYC).", "PBE0-D3(BJ) relaxations and vibrations, in the DFT code (12 atoms): 780 s on 8 vCPUs (AMD EPYC).", "single points in four functionals, with PBE0's charges and bond orders, in the DFT code (12 atoms): 89 s on 8 vCPUs (AMD EPYC).", "PBE0-D3(BJ) relaxations and vibrations, in the DFT code (6 atoms): 213 s on 4 vCPUs (AMD EPYC).", "single points in four functionals, with PBE0's charges and bond orders, in the DFT code (6 atoms): 39 s on 4 vCPUs (AMD EPYC).", "PBE0 single points without and with spin–orbit coupling, in the DFT code (12 atoms): 14 s on 8 vCPUs (AMD EPYC).", "CCSD(T) in a triple-zeta basis, and MP2 in a quadruple-zeta one, in the DFT code (12 atoms): 28 s on one H100.", "PBE0 single points without and with spin–orbit coupling, in the DFT code (6 atoms): 7 s on 4 vCPUs (AMD EPYC).", "CCSD(T) in a triple-zeta basis, and MP2 in a quadruple-zeta one, in the DFT code (6 atoms): 43 s on 8 vCPUs (AMD EPYC)."]}